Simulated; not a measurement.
{"formula": "Zn3FeInO6", "space_group": "R3m", "property": "effective masses", "method": {"name": "r²SCAN+U without spin–orbit coupling or phonons, as the bare bands' conductivity masses, averaged over each edge's carriers at 300 K", "program": "The DFT code and BoltzTraP2 26.3.1", "known_error": "We have no test on magnets, whose masses depend strongly on the functional and the U."}, "notes": ["A carrier's mass is the harmonic mean over directions.", "The distance to the next band is the least at one k-point, among the states within 0.1 eV of the edge.", "The masses are averaged over magnetic domains.", "Spin–orbit coupling on its heavy atoms can change the masses markedly.", "The moments are held in their order, which a real crystal may have lost at 300 K. Another order, even of nearly the same energy, can halve or double a heavy mass.", "Values are capped at 50 mₑ. A heavier mass is only rough, and the interpolation's noise can make it far too light.", "These masses can depend strongly on the U, and with the same U two codes differed by a quarter in one of our tests. Real carriers in such a crystal may hop as small polarons, which are left out.", "The remaining notes are on the crystal's structure and ground state.", "In our tests on oxides, the gap in r²SCAN with a U missed measured ones by 0.5 eV on average, and was about as often too wide as too narrow.", "r²SCAN+U can choose the wrong magnetic order, or give one to a crystal that really has none."], "caution": "The crystal's structure or ground state is in some doubt; see the notes after the results.", "structure": {"cell": {"a": 3.297, "c": 41.678}, "sites": [["Zn", "3a", 0, 0, 0], ["Zn", "3a", 0, 0, 0.1261], ["Zn", "3a", 0, 0, 0.521], ["Fe", "3a", 0, 0, 0.3964], ["In", "3a", 0, 0, 0.2605], ["O", "3a", 0, 0, 0.0633], ["O", "3a", 0, 0, 0.1734], ["O", "3a", 0, 0, 0.348], ["O", "3a", 0, 0, 0.4451], ["O", "3a", 0, 0, 0.568], ["O", "3a", 0, 0, 0.9532]], "relaxed_in": "r²SCAN+U (U = 2.5 eV on Fe)", "starting_structure": "a calculated one, made by putting other elements into a structure from the Materials Project or the Crystallography Open Database and relaxing it with the learned potential PET-OMat"}, "values": {"electron_mass_mₑ": 1.2, "electron_masses_by_direction_mₑ": {"in the ab plane": 1.1, "along c": 1.6}, "electron_density_of_states_mass_mₑ": 0.84, "effective_density_of_conduction_states_at_300_K_per_cm3": 1.9e+19, "distance_to_the_next_conduction_band_of_its_spin_eV": 0.48, "hole_mass_mₑ": 2.3, "hole_masses_by_direction_mₑ": {"in the ab plane": 1.6, "along c": "over 50"}, "hole_density_of_states_mass_mₑ": 4.2, "effective_density_of_valence_states_at_300_K_per_cm3": 2.2e+20, "distance_to_the_next_valence_band_of_its_spin_eV": 0.0}, "ground_state": {"method": "r²SCAN+U", "program": "dft", "energy_above_hull_meV_per_atom": 10, "magnetic_order": "antiferromagnetic"}, "notes_on_the_results": {"notes": ["Holes: 1.56 mₑ in the ab plane and 77 along c, with a harmonic mean of 2.31. Their density-of-states mass, with all bands and valleys, is 4.23 mₑ. Two bands of one spin meet at the edge, to within 5 meV.", "The magnetic cell is twice as large as the crystal's primitive cell. That folds the bands, so the next band can be the same one, brought from another wavevector.", "The remaining notes are on the crystal's structure and ground state.", "A non-collinear magnetic order, of which none was calculated, is likely to be lower.", "In its magnetic order, a distortion shifts atoms by up to 0.02 Å, which is averaged out in the structure that is given."]}, "run_times": {"this_property": ["r²SCAN+U single point with band energies, 7 runs (22 atoms, 140 k-points, spin-polarised): from 22 s (bands at 1 k-point) to 1.7 min (bands at 320 k-points) on 16 vCPUs (AMD EPYC), summing to 7.9 min.", "BoltzTraP2, band interpolation and Boltzmann transport (22 atoms, 18 bands, 674 irreducible k-points): 46 s on 4 vCPUs (AMD EPYC).", "Together these used 2.2 vCPU-hours."]}}